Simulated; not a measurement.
{"what": "Decomposition of MoBr4 in the gas", "formula": "MoBr4", "about": "The first step by which one uncharged molecule falls into two, in the gas, which competes with atomic layer deposition. Routes of several steps, chains of radicals, reactions between molecules and those on surfaces weren't searched, and any of them can be far faster. The molecule is a precursor, a co-reactant or a possible by-product of a cycle that deposits a conductor, and may never have been made. Formulas show which atoms are joined, and no multiple bonds.", "method": {"program": "The DFT code, in Gaussian basis sets, with all electrons and scalar relativity (X2C), but for the values that are marked as in plane waves.", "search": "The learned potential OrbMol-v2 searched each species' shapes, conformers and spins. It also ranked the breaking of every bond outside a ring, and the usual eliminations, in which an atom or group moves through a ring of up to six to another that then leaves. It sought the saddles of up to six with low products. DFT followed the loss of each ligand from a metal, and what the potential found likeliest of the rest. Retro-ene steps, those that break two bonds of a ring, and most within one alkyl group weren't searched.", "structures": "The lowest few forms of each low spin, and the saddles, were relaxed in PBE0-D3(BJ), which also gave the harmonic vibrations. That used x2c-TZVPPall on C and H, and the energies' basis on other atoms.", "energies": "Single points on those structures, each with a search for lower electronic states, in x2c-TZVPPall (quadruple zeta from K on) with added diffuse functions, and with no counterpoise correction. Open shells are unrestricted, and so is a singlet where that lowers it. Each species has the spin that is lowest in ωB97M-V, which is the main method, and a saddle has the molecule's. ωB97M(2) is a double hybrid, which can fail badly for a partly filled d shell.", "CCSD(T)": "On restricted Hartree–Fock orbitals, in x2c-TZVPPall, plus MP2's change on going to x2c-QZVPPall with added diffuse functions. Hf to Hg instead have cc-pwCVTZ-PP and cc-pwCVQZ-PP, with core potentials. The valence is correlated, with any shells just under it. It isn't extrapolated to a complete basis.", "plane_waves": "Four functionals that are used on metals' surfaces are shown for comparison, and enter no rate. They are PAW single points on the same structures and spins, with 10 Å or more between periodic images, and cutoffs centred on 510 or 570 eV. RPBE has no dispersion, and optB88-vdW is close kin to rev-vdW-DF2, so their agreement shows little.", "thermal_terms": "An ideal gas of rigid rotors with unscaled harmonic vibrations, in one conformer. The entropy of modes under about 100 cm⁻¹ is damped by Grimme's formula. All the methods share these terms, and the spin–orbit shift.", "charges_and_bond_orders": "Intrinsic charges come from the DFT code's own form of intrinsic atomic orbitals, and bond orders are Wiberg–Mayer indices in similar orbitals.", "rates": "A channel with a saddle has transition-state theory's rate, with no tunnelling. One without is a rough ceiling, as no path was calculated: the equilibrium constant, times the rate at which its products would rejoin at every collision of hard spheres 5 Å across. That ceiling and kT/h cap every channel. A barrier to rejoining, a change of spin or the need to line up can make the real rate lower by powers of ten. Each is then slowed to 100 Pa of N2 by Lindemann and Hinshelwood's formula, with strong collisions and harmonic states. They're forward rates alone, and an error of 10 kJ/mol changes one 8-fold at 300 °C. The shared entropies' error can be tenfold too, and isn't in the spread."}, "check_against_measurements": "On 30 measured transition metals' bond enthalpies (nearly all to F, Cl or methyl, and none of them to Zr or Hf), ωB97M-V is off by a mean of 18 kJ/mol (4.8%), and passes the marks that were set beforehand. On 19 measured enthalpies of splitting dimers (halides of Li, Na, K, Al, Ga, In, Sn and Fe, and Al2Me6), ωB97M-V is off by a mean of 5 kJ/mol (3.1%), and passes the marks that were set beforehand. Its cases on iron's chlorides hadn't all given a value. Those had too few cases like this molecule's fastest channel to check it. Against 5 measured rates of silanes' and aluminium alkyls' eliminations at high pressure, the rates were off by a mean factor of 18.1 in ωB97M-V, 19.8 in PBE0-D3(BJ) and 86.0 in r²SCAN-D4. As free-energy barriers, in ωB97M-V, 8 differences between them of over 0.2 eV (0.68 on average) were 29% off, and 100% had the right sign. So ωB97M-V missed our pass mark (tenfold, with differences under 50% off and 85% right in sign). No transition metal's rate was checked, nor the slowing at low pressure.", "searched": {"starts_of_the_molecule": 26, "channels_ranked_by_the_learned_potential": 2, "saddles_sought": 0, "saddles_that_it_found": 0}, "doubts": ["Some of these results are doubtful; see the notes after them."], "channels": [{"reaction": "MoBr4 → MoBr3 + Br", "how": "a ligand leaves the metal", "products_less_the_molecule": {"enthalpy_at_298_K_kJ_per_mol": {"ωB97M-V": 254.9, "PBE0-D3(BJ)": 278.6, "r²SCAN-D4": 301.0, "ωB97M(2)": 282.0, "CCSD(T)": 270.9}, "agreement": "They agree on its sign, and span 46 kJ/mol, or 18% of ωB97M-V's.", "the_same_in_plane_waves": {"rev-vdW-DF2": 308.9, "r²SCAN+rVV10": 306.4, "optB88-vdW": 306.7, "RPBE": 269.8}, "spin–orbit_shift_within_those_kJ_per_mol (self-consistent two-component PBE0's)": -15.5, "PBE0-D3(BJ)_entropy_at_298_K_and_1_bar_J_per_mol_K": 142}, "ceiling_on_the_forward_rate_at_300_°C": {"log10_per_s_in_100_Pa_of_N2": {"ωB97M-V": -7.7, "PBE0-D3(BJ)": -9.6, "r²SCAN-D4": -11.4, "ωB97M(2)": -9.8, "CCSD(T)": -9.0}, "in_ωB97M-V": {"at_high_pressure": {"log10_per_s": -6.0, "Arrhenius_energy_kJ_per_mol": 256, "log10_of_the_prefactor_per_s": 17.3}, "log10_of_the_share_of_10_Pa_of_this_reactant_that_this_step_alone_would_split_at_equilibrium": -5.8}}}], "oligomers": {"Mo2Br8 → 2 MoBr4": {"enthalpy_at_298_K_kJ_per_mol": {"ωB97M-V": 44.5, "PBE0-D3(BJ)": 47.5, "r²SCAN-D4": 29.1, "ωB97M(2)": 55.8}, "agreement": "They agree on its sign, and span 27 kJ/mol, or 60% of ωB97M-V's.", "the_same_in_plane_waves": {"rev-vdW-DF2": 32.7, "r²SCAN+rVV10": 38.2, "optB88-vdW": 36.1, "RPBE": -27.7}, "spin–orbit_shift_within_those_kJ_per_mol (self-consistent two-component PBE0's)": 0.9, "PBE0-D3(BJ)_entropy_at_298_K_and_1_bar_J_per_mol_K": 167}, "log10_of_the_share_of_formula_units_that_are_single_in_10_Pa": {"100 °C": {"ωB97M-V": 0.0, "PBE0-D3(BJ)": 0.0, "r²SCAN-D4": 0.0, "ωB97M(2)": 0.0}, "200 °C": {"ωB97M-V": 0.0, "PBE0-D3(BJ)": 0.0, "r²SCAN-D4": 0.0, "ωB97M(2)": 0.0}, "300 °C": {"ωB97M-V": 0.0, "PBE0-D3(BJ)": 0.0, "r²SCAN-D4": 0.0, "ωB97M(2)": 0.0}, "400 °C": {"ωB97M-V": 0.0, "PBE0-D3(BJ)": 0.0, "r²SCAN-D4": 0.0, "ωB97M(2)": 0.0}}}, "these_channels_together": {"conditions": "10 Pa of the vapour in 100 Pa of N2. In ωB97M-V at 300 °C the fastest is MoBr4 → MoBr3 + Br, which has only a ceiling. Each channel is weighted by the share of the formula units that are in its reactant.", "fastest_of_them_at_300_°C": "the same in every method", "log10_of_the_ceiling_on_the_forward_rate_per_s": {"100 °C": {"ωB97M-V": -19.0, "PBE0-D3(BJ)": -22.2, "r²SCAN-D4": -25.2, "ωB97M(2)": -22.6, "CCSD(T)": -21.1}, "200 °C": {"ωB97M-V": -12.1, "PBE0-D3(BJ)": -14.4, "r²SCAN-D4": -16.7, "ωB97M(2)": -14.8, "CCSD(T)": -13.7}, "300 °C": {"ωB97M-V": -7.7, "PBE0-D3(BJ)": -9.6, "r²SCAN-D4": -11.4, "ωB97M(2)": -9.8, "CCSD(T)": -9.0}, "400 °C": {"ωB97M-V": -4.7, "PBE0-D3(BJ)": -6.3, "r²SCAN-D4": -7.8, "ωB97M(2)": -6.5, "CCSD(T)": -5.8}}, "spread_across_methods_in_powers_of_ten": {"100 °C": 6.1, "200 °C": 4.6, "300 °C": 3.7, "400 °C": 3.0}, "°C_at_which_the_ceiling_on_the_forward_rate_reaches_0.01_per_s": {"ωB97M-V": 535, "PBE0-D3(BJ)": 610, "r²SCAN-D4": 680, "ωB97M(2)": 620, "CCSD(T)": 585}, "°C_at_which_MoBr4 → MoBr3 + Br_alone_would_split_1%_of_10_Pa_of_its_reactant_at_equilibrium": {"ωB97M-V": 575, "PBE0-D3(BJ)": 650, "r²SCAN-D4": 725, "ωB97M(2)": 660, "CCSD(T)": 625}}, "species": [{"species": "MoBr4", "spin_in_ωB97M-V": "triplet", "spins_relaxed_in_DFT": ["singlet", "triplet"], "other_low_spins'_electronic_energies_over_it_kJ_per_mol": {"broken-symmetry singlet": {"ωB97M-V": 30.7, "PBE0-D3(BJ)": 33.8, "r²SCAN-D4": 39.0, "ωB97M(2)": 29.9}}, "in_PBE0-D3(BJ)": {"ligands": [{"ligand": "Br", "count": 4, "distances_Å": {"Mo–Br": [2.37]}, "summed_bond_order": 1.05, "intrinsic_charge_e": -0.24}], "centre's_charge_e": {"intrinsic": 0.96, "Bader": 1.61}, "dipole_moment_D": 0.0, "highest_filled_level_eV": -7.07, "orbital_gap_eV": 3.52, "zero_point_energy_kJ_per_mol": 9.1, "entropy_at_298_K_J_per_mol_K": 406, "atoms_Å": "Mo 0.000 0.000 0.000; Br -0.747 2.068 -0.884; Br 2.295 0.164 0.568; Br -0.294 -1.702 -1.622; Br -1.257 -0.531 1.937"}}, {"species": "Mo2Br8", "spin_in_ωB97M-V": "quintet", "spins_relaxed_in_DFT": ["singlet", "quintet"], "other_low_spins'_electronic_energies_over_it_kJ_per_mol": {"broken-symmetry singlet": {"ωB97M-V": 0.6, "PBE0-D3(BJ)": 0.7, "r²SCAN-D4": 1.3, "ωB97M(2)": 0.2}}, "in_PBE0-D3(BJ)": {"ligands": [{"ligand": "Br", "count": 4, "distances_Å": {"Mo–Br": [2.374]}, "summed_bond_order": 1.07, "intrinsic_charge_e": -0.21}, {"ligand": "Br, bridging", "count": 2, "distances_Å": {"Mo–Br": [2.458, 2.762]}, "summed_bond_order": 1.07, "intrinsic_charge_e": -0.2}, {"ligand": "Br", "count": 2, "distances_Å": {"Mo–Br": [2.407]}, "summed_bond_order": 0.97, "intrinsic_charge_e": -0.28}], "distances_from_the_first_centre_to_the_others_Å": [3.911], "first_centre's_charge_e": {"intrinsic": 0.92, "Bader": 1.61}, "atoms_Å": "Mo 0.000 0.000 0.000; Br 1.767 0.109 -1.582; Br -1.782 1.685 -0.157; Br -0.295 -2.082 1.113; Br 1.098 1.175 1.791; Mo -2.800 0.864 -2.590; Br -1.504 -1.144 -2.015; Br -1.631 2.703 -3.533; Br -3.590 -0.106 -4.647; Br -4.921 1.344 -1.624"}}, {"species": "MoBr3", "spin_in_ωB97M-V": "quartet", "spins_relaxed_in_DFT": ["doublet", "quartet"], "other_low_spins'_electronic_energies_over_it_kJ_per_mol": {"broken-symmetry doublet": {"ωB97M-V": 63.8, "PBE0-D3(BJ)": 64.5, "r²SCAN-D4": 52.8, "ωB97M(2)": 66.6}}, "in_PBE0-D3(BJ)": {"ligands": [{"ligand": "Br", "count": 3, "distances_Å": {"Mo–Br": [2.381]}, "summed_bond_order": 1.0, "intrinsic_charge_e": -0.3}], "centre's_charge_e": {"intrinsic": 0.9, "Bader": 1.39}, "atoms_Å": "Mo 0.000 0.000 0.000; Br 0.787 1.110 1.954; Br -2.204 0.418 -0.800; Br 1.416 -1.529 -1.152"}}, {"species": "Br", "spin_in_ωB97M-V": "doublet"}], "relaxed_again_in_plane_waves": {"method": "From the same search, relaxed in rev-vdW-DF2 with the spin held, and with vibrations by finite differences. Its entropy is harmonic, at 1 bar, with softer modes raised to 50 cm⁻¹.", "species": [{"species": "MoBr4", "in_rev-vdW-DF2": {"spin": "triplet", "entropy_at_298_K_J_per_mol_K": 427, "wavenumbers_cm⁻¹_(imaginary_as_negative)": "57 57 64 64 64 231 310 310 310"}, "other_low_spins'_electronic_energies_over_it_kJ_per_mol": {"singlet": {"rev-vdW-DF2": 26.5, "r²SCAN+rVV10": 39.4, "optB88-vdW": 26.8, "RPBE": 29.2}}, "the_singlet_was_relaxed_as_a_closed_shell_and_its_energy_has_opposed_spins_in": ["rev-vdW-DF2", "r²SCAN+rVV10", "optB88-vdW", "RPBE"]}, {"species": "Mo2Br8", "in_rev-vdW-DF2": {"spin": "singlet", "entropy_at_298_K_J_per_mol_K": 656, "wavenumbers_cm⁻¹_(imaginary_as_negative)": "32 33 42 52 62 67 82 82 96 105 107 109 111 118 132 138 201 217 252 268 280 291 294 310"}, "other_low_spins'_electronic_energies_over_it_kJ_per_mol": {"quintet": {"rev-vdW-DF2": 34.6, "r²SCAN+rVV10": 3.6, "optB88-vdW": 29.4, "RPBE": -5.1}}}]}, "notes_on_the_results": {"doubts": ["In ωB97M-V the broken-symmetry singlet of Mo2Br8 is only 1 kJ/mol higher, which is too little to be sure of its spin."]}, "run_times": ["search over shapes, conformers and spins, with the learned potential OrbMol-v2, 3 runs (4 to 10 atoms): 13 to 51 s each on 4 vCPUs (Intel Xeon).", "rev-vdW-DF2 relaxations and vibrations in plane waves, in the DFT code (5 atoms): 1,724 s on 8 vCPUs (AMD EPYC).", "single points in four functionals in plane waves, in the DFT code, 6 runs (1 to 5 atoms): 62 to 308 s each on 8 vCPUs (AMD EPYC, Intel Xeon).", "rev-vdW-DF2 relaxations and vibrations in plane waves, in the DFT code (10 atoms): 4,040 s on 16 vCPUs (AMD EPYC).", "single points in four functionals in plane waves, in the DFT code, 3 runs (10 atoms): 68 to 129 s each on 16 vCPUs (AMD EPYC).", "PBE0-D3(BJ) relaxations and vibrations, in the DFT code (5 atoms): 3,227 s on 8 vCPUs (AMD EPYC).", "single points in four functionals, with PBE0's charges and bond orders, in the DFT code, 2 runs (5 atoms): 141 to 314 s each on 8 vCPUs (AMD EPYC).", "survey of the ways to fall apart, with the learned potential OrbMol-v2 (5 atoms): 19 s on 4 vCPUs (Intel Xeon).", "PBE0 single points without and with spin–orbit coupling, in the DFT code, 3 runs (2 to 5 atoms): 3 to 238 s each on 4 vCPUs (AMD EPYC).", "CCSD(T) in a triple-zeta basis, and MP2 in a quadruple-zeta one, in the DFT code, 2 runs (4 to 5 atoms): 215 to 780 s each on 16 vCPUs (AMD EPYC).", "PBE0-D3(BJ) relaxations and vibrations, in the DFT code (10 atoms): 621 s on one H200.", "single points in four functionals, with PBE0's charges and bond orders, in the DFT code, 2 runs (10 atoms): 424 to 720 s each on 16 vCPUs (AMD EPYC).", "PBE0 single points without and with spin–orbit coupling, in the DFT code (10 atoms): 482 s on 8 vCPUs (AMD EPYC).", "PBE0-D3(BJ) relaxations and vibrations, in the DFT code, 2 runs (1 to 4 atoms): 6 to 6,576 s each on 4 vCPUs (AMD EPYC).", "single points in four functionals, with PBE0's charges and bond orders, in the DFT code, 3 runs (1 to 4 atoms): 5 to 517 s each on 4 vCPUs (AMD EPYC).", "CCSD(T) in a triple-zeta basis, and MP2 in a quadruple-zeta one, in the DFT code (1 atoms): 4 s on 4 vCPUs (AMD EPYC)."]}